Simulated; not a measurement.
{"formula": "Sr2Zr3O8", "space_group": "C2/m", "property": "point defect", "of": {"defect": "Al on Zr's site", "site": ["Zr", "2a", 0, 0, 0]}, "method": {"name": "r²SCAN supercell at one k-point, searched from several starting structures in PBEsol, relaxed in VASP, given its energies by single points in our DFT code, corrected for its size, and set against HSE06's band edges", "program": "VASP 6.6.1 for the supercells' structures, with our DFT code for their energies, our DFT code for the band edges and the permittivity, and pydefect 0.10.1 for the correction", "known_error": "Twenty-four acceptors' levels were 0.26 eV from measured ones on average, and mostly too deep; formation energies were 0.5 eV off for Schottky and Frenkel pairs, nearly all in halides, and a like calculation of neutral oxygen vacancies was 0.8 eV off. All those tests but the oxygen vacancies' had VASP's energies for the supercells, and not our DFT code's. The cells weren't relaxed again in our DFT code, which would usually change the energies only slightly. A capture's relaxation and emission peak are more sensitive to that."}, "notes": ["The remaining notes are on the crystal's structure and ground state.", "The gap in r²SCAN is typically 20 to 30% too narrow, by our tests."], "caution": "Some of these results are doubtful; see the notes after them.", "structure": {"cell": {"a": 11.857, "b": 6.581, "c": 5.492, "beta": 110.93}, "sites": [["Sr", "4i", 0.2801, 0, 0.842], ["Zr", "2a", 0, 0, 0], ["Zr", "4h", 0, 0.2631, 0.5], ["O", "4i", 0.0966, 0, 0.4079], ["O", "4i", 0.3972, 0, 0.5465], ["O", "8j", 0.1037, 0.2163, 0.8916]], "relaxed_in": "r²SCAN", "starting_structure": "a guess, made by putting other elements into a structure that a learned potential had relaxed, and scaling its cell"}, "values": {"host_band_gap_eV": 5.5, "stable_charges": [1, 0, -1], "further_charges_may_be_stable": true, "transition_levels": [{"charges": "+1/0", "above_valence_band_eV": 1.3, "below_conduction_band_eV": 4.21}, {"charges": "0/-1", "above_valence_band_eV": 1.4, "below_conduction_band_eV": 4.1}], "formation_energy_with_fermi_level_at_valence_band_top_eV": {"+1": null, "0": 2.18, "-1": 3.58}, "formation_energy_with_fermi_level_in_mid_gap_eV": 0.82, "growth_for_these_energies": {"favours_the_defect": "most", "chemical_potentials_from_elements_at_0_K_eV": {"Al": -6.67, "Zr": -9.05}, "in_equilibrium_with": ["the phases into which the crystal would decompose, in its place", "O₂ gas at 1000 K and 1 bar", "solid SrZrO₃ from the Materials Project", "solid Sr₂Zr₇O₁₆ from the Materials Project", "solid Sr₂Al₆O₁₁ from the Materials Project"]}, "unpaired_electrons": {"+1": null, "0": 1, "-1": 0}, "capture_of_a_carrier": {"charge_before": 0, "captures": "electron", "zero_phonon_line_eV": 4.1, "relaxation_energy_eV": null, "mean_phonon_energy_meV": null, "huang_rhys_factor": null, "classical_barrier_to_nonradiative_capture_eV": null, "emission_peak_if_radiative_eV": null, "emission_width_at_300_K_eV": null}}, "ground_state": {"method": "r²SCAN", "program": "our DFT code", "energy_above_hull_meV_per_atom": 62, "magnetic_order": "none"}, "notes_on_the_results": {"notes": ["Charges from +3 to −1 were calculated, in a supercell of 65 atoms whose images lie 10.0 Å apart. There, at one mean-value k-point, away from Γ, VASP relaxed 20 defect structures with PBEsol, and then, with r²SCAN, the best at each charge that the defect held. A relaxation stops, often at its first step in the second functional, once it is predicted to gain under 4 meV more in the first or 8 meV in the second, and that gain is counted. One that runs out of steps may have up to 50 meV left. The size correction (after Kumagai and Oba) uses a static permittivity of 9.8 to 19.8 by axis. Of two sites it is on the one that is lowest at a charge of −1, by 0.11 eV in PBEsol. Its other charges were started only there, and on another site its levels may differ.", "Aligned by the mean electrostatic potential, HSE06's valence-band top lies 0.73 eV below r²SCAN's, and its conduction-band bottom 0.35 eV above r²SCAN's, whose gap is 4.42 eV with the supercell's settings. Unless it is said below, a deep level stays put while those edges move, so its depth changes by that edge's shift.", "The formation energies and levels are from single points in our DFT code with r²SCAN, at the same k-point, on the structures that VASP relaxed: the perfect cell's and the defect's at charges of +3, +2, +1, 0 and −1. The elements' energies are our DFT code's too, as the chemical potentials are. The structures, the spins, the orbitals that decide which states count and the relaxation that follows a capture are VASP's. So are r²SCAN's own gap and band edges above, and the energy by which the perfect crystal traps a carrier, which therefore compares only roughly with the energies here.", "At a charge of −1, it has 6 O at 1.96 to 2.05 Å, where Zr had 6 O at 2.11 Å. At a charge of 0, with one unpaired electron and 87% of the atoms' spin on two O, it has 6 O at 1.88 to 2.06 Å, where Zr had 6 O at 2.11 Å. At a charge of +1, it has 6 O at 1.80 to 2.03 Å, where Zr had 6 O at 2.11 Å, and lies 0.3 Å off the site, and two O have formed a bond of 1.54 Å. At a charge of +2, with one unpaired electron and 51% of the atoms' spin on one O, it has 6 O at 1.79 to 2.04 Å, where Zr had 6 O at 2.11 Å, and lies 0.3 Å off the site, and two O have formed a bond of 1.53 Å.", "These energies put the crystal 62 meV per atom above its competing phases of other formulas, so it is taken as level with them, which narrows the chemical potentials' range or fixes them.", "At a charge of 0 the defect can capture an electron from the conduction-band bottom, which frees 4.10 eV. The energy that the atoms then give to phonons is too sensitive to the small forces that were left on the initial structure, so it isn't given, and nor is what follows from it. Any error in HSE06's gap passes into these energies. The electron is taken from its band's edge, though by this method it first traps itself in this crystal, by 0.35 eV, which would lower the zero-phonon line by as much.", "At a charge of +2 the last hole lies on the host, is repelled by the defect, and is bound by less than the valence-band top moves from r²SCAN to HSE06, so that charge isn't counted. Whether a charge more positive than +1 is stable isn't known, since that turns on an energy that this method can't give.", "O₂ is taken as no richer than at 1000 K and 1 bar, and all else is at 0 K. With the Fermi level less than 1.93 eV below the conduction-band bottom its energy is below zero, so it would form until it had pushed the Fermi level back. No growth is in equilibrium with so unstable a crystal. Its own atoms' chemical potentials are on average 0.06 eV higher than those that are used, and one element's may be many times that, which would shift the formation energies, but not the levels.", "The charge 0 is stable by only 0.05 eV, which is within this method's error, so it may not be stable at all. This Al has no valence electron left to give once the defect's charge is −1, so at +1 the further holes are on the host's atoms. Only the nearest neighbours are listed, so longer bonds may be left out. HSE06 often makes so wide a gap too narrow, by a few tenths of an eV or, in the widest, by over 2 eV, so levels may lie further from one edge or both than is given, and one just inside the true gap may be missed. The edges' error also passes into the formation energies of charged states, and of those with a shallow or localised carrier.", "With two or more holes, this defect may have a lower structure than the search found, since two O atoms can then bond, and not every pair was tried. So the values that this is likeliest to change aren't given, and the others are for the structures that were found."]}, "run_times": {"this_property": ["Our DFT code, r²SCAN single point (13 atoms, 48 k-points): 6 s on 4 vCPUs (AMD EPYC).", "Our DFT code, HSE06 single point with band energies (13 atoms, 30 k-points, bands at 6 k-points): 82 s on 16 vCPUs (AMD EPYC).", "Our DFT code, r²SCAN single point with band energies (13 atoms, 100 k-points, bands at 4 k-points): 10 s on 4 vCPUs (AMD EPYC).", "Our DFT code, r²SCAN DFPT Γ-point phonons, permittivity and Born charges with their ground state (13 atoms, 48 k-points, further k-points of its own for the field's response): 20 s on 16 vCPUs (AMD EPYC).", "pydefect, finite-size charge corrections, 25 runs: 2 to 3 s each on 4 vCPUs (AMD EPYC), summing to 54 s.", "Our DFT code, r²SCAN single point, 6 runs (65 atoms, 1 k-point): from 10 s to 77 s (spin-polarised, charged cell) on 4 vCPUs (Intel Xeon), summing to 4.2 min.", "Its runs, timed or not, include those on the perfect crystal, and any on an element, but not those behind its hull of competing phases."]}}